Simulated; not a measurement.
{"formula": "KCuS", "space_group": "Pnma", "property": "point defect", "of": {"defect": "Ba on K's site"}, "method": {"name": "HSE06 supercell at one k-point, with the atoms held where r²SCAN+rVV10 left them after a search in PBEsol, and corrected for its size", "program": "VASP 6.6.1, with our DFT code for the band gap and the permittivities, and pydefect 0.10.1 for the correction"}, "notes": ["Charges from +1 to −1 were calculated, in a supercell of 48 atoms whose images lie 12.1 Å apart. There, at one mean-value k-point, away from Γ, VASP relaxed ten defect structures with PBEsol, and then, with r²SCAN+rVV10, the best at each charge that the defect held. A relaxation stops, often at its first step in the second functional, once it is predicted to gain under 4 meV more in the first or 8 meV in the second, and that gain is counted. One that runs out of steps may have up to 50 meV left. The size correction (after Kumagai and Oba) uses a static permittivity of 5.1 to 6.7 by axis.", "Only the nearest neighbours are listed, so longer bonds may be left out.", "The remaining notes are on the crystal's structure and ground state.", "A real form can lie above another if it is made at high pressure or temperature. DFT can also misrank two forms, as r²SCAN puts rutile above anatase, and hcp Co above bcc.", "r²SCAN+rVV10 puts Cu's and Ag's filled d levels too high, so such a compound's gap is typically 0.6 to 1.1 eV too narrow, and can close."], "caution": "Some of these results are doubtful; see the notes after them.", "structure": {"cell": {"a": 10.629, "b": 5.224, "c": 6.179}, "sites": [["K", "4c", 0.1556, 0.25, 0.4791], ["Cu", "4a", 0, 0, 0], ["S", "4c", 0.4114, 0.25, 0.7278]], "relaxed_in": "r²SCAN+rVV10", "starting_structure": "a calculated one from the Materials Project"}, "values": {"host_band_gap_eV": 2.94, "stable_charges": [1, 0], "transition_levels": [{"charges": "+1/0", "above_valence_band_eV": null, "below_conduction_band_eV": null}]}, "ground_state": {"method": "r²SCAN+rVV10", "program": "our DFT code", "energy_above_hull_meV_per_atom": 24, "magnetic_order": "none"}, "notes_on_the_results": {"notes": ["VASP then ran HSE06 on three of the defect's structures and on the perfect cell, with the atoms held. Those are the states that were stable in r²SCAN or might become so, and the hybrid hasn't tested any other charge. The valence-band top is the perfect cell's highest level, moved by r²SCAN's step from its k-point to the true top, and the gap of 2.9 eV is HSE06's by our DFT code.", "A carrier is widely spread in the hybrid. In so small a cell its exchange with itself and the size correction then make its level too deep, so that isn't settled.", "As the Fermi level rises through the gap, the defect's charge goes from +1 to 0. (+1/0) isn't settled, and came out 2.54 eV above the valence-band top and 0.40 eV below the conduction-band bottom. No negative state was found to be stable in the gap (though the crossing (0/−1) lies only 0.22 eV inside the conduction band).", "Counting from the valence-band top, the study from r²SCAN+rVV10's energies, in the same gap, has (+1/0) at 2.66 eV.", "At a charge of +1, it has 4 S at 3.05 to 3.10 Å and 2 Cu at 3.59 Å, where K had 4 S at 3.12 to 3.16 Å and 2 Cu at 3.63 Å. At a charge of 0, with one unpaired electron, it has 4 S at 3.08 to 3.11 Å and 2 Cu at 3.58 Å, where K had 4 S at 3.12 to 3.16 Å and 2 Cu at 3.63 Å.", "At a charge of 0 a carrier has a wide orbital, which in so small a cell gains up to 0.10 eV too much by exchange with itself, so it may be bound that much less.", "At a charge of −1 the extra electrons spread widely from each of the search's usual starting structures that settled in PBEsol, whose conduction band lies too low. So four distorted starting structures were relaxed again at a k-point where that band lies 0.40 eV higher. None gave a settled structure with those electrons localised in the gap. A DX centre isn't ruled out.", "HSE06 often makes so wide a gap too narrow, by a few tenths of an eV or, in the widest, by over 2 eV, so levels may lie further from one edge or both than is given, and one just inside the true gap may be missed.", "The remaining notes are on the crystal's structure and ground state.", "Another structure of this formula, one from Alexandria in space group Cmcm, lies 12 meV per atom below the crystal."], "on_the_method": {"known_error": "Twenty donors' levels were 0.13 eV from measured ones on average, but the eight deeper than 0.1 eV were 0.3 off and the worst 1.2."}}, "run_times": {"this_property": ["Our DFT code, r²SCAN single point, 2 runs (12 atoms): 11 s (36 k-points) and 14 s (108 k-points) on 4 vCPUs (AMD EPYC).", "Our DFT code, r²SCAN single point with band energies (12 atoms, 36 k-points, bands at 67 k-points): 7 s on 16 vCPUs (AMD EPYC).", "Our DFT code, r²SCAN single point with band energies (12 atoms, 36 k-points, bands at 15 k-points): 12 s on 4 vCPUs (AMD EPYC).", "Our DFT code, HSE06 single point with band energies (12 atoms, 32 k-points, bands at 1 k-point): 89 s on 16 vCPUs (AMD EPYC).", "Our DFT code, r²SCAN single point with band energies (12 atoms, 64 k-points, bands at 4 k-points): 13 s on 4 vCPUs (AMD EPYC).", "Our DFT code, r²SCAN DFPT Γ-point phonons, permittivity and Born charges with their ground state (12 atoms, 48 k-points, further k-points of its own for the field's response): 76 s on 16 vCPUs (AMD EPYC).", "pydefect, finite-size charge corrections, 12 runs: 2 to 3 s each on 4 vCPUs, summing to 26 s.", "Its runs, timed or not, include those on the perfect crystal, and the semilocal search for the defect's structures."]}}